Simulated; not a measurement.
{"formula": "Y12Pd6In", "space_group": "Im-3", "property": "electric field gradients and quadrupole couplings", "method": {"name": "r²SCAN", "program": "our DFT code", "known_error": "In our tests on 74 crystals, 83 quadrupole couplings of various elements lay typically 10% from the measured ones, and within 25% four times in five, though small ones can be far off."}, "notes": ["The gradients are for atoms at rest. Vzz is the tensor's principal value of largest size. A coupling is the size of eQVzz/h, for the isotope's tabulated quadrupole moment Q (Stone, IAEA, INDC(NDS)-0833, 2021).", "Spin–orbit coupling is left out, which can move the gradients at and beside In. In our tests it moved some heavy elements' by next to nothing, and Bi's in Bi₂Se₃ by over half.", "The gradient at Pd is what is left of large parts that cancel. In our repeats of gradients over 0.3 × 10²¹ V/m² that passed our other checks, our DFT code's and VASP's sizes differed by over a quarter at 3 of 36 sites of Pd and 12 of 55 of Pt."], "caution": "Some of these results are doubtful; see the notes after them.", "values": {"sites": {"Y": {"Vzz_1e21_V_per_m2": -2.37, "asymmetry": 0.34}, "Pd": {"Vzz_1e21_V_per_m2": -17.9, "asymmetry": 0.79, "Vzz_axis": "along ⟨100⟩", "isotope": "105Pd", "quadrupole_coupling_size_MHz": 286, "highest_NQR_line_MHz": 78.1}, "In": {"Vzz_1e21_V_per_m2": 0.0}}}, "structure": {"cell": {"a": 9.973}, "sites": [["Y", "24g", 0, 0.1828, 0.2986], ["Pd", "12e", 0.1365, 0, 0.5], ["In", "2a", 0, 0, 0]], "relaxed_in": "r²SCAN", "starting_structure": "a calculated one from the Alexandria database"}, "ground_state": {"method": "r²SCAN", "program": "our DFT code", "energy_above_hull_meV_per_atom": 16, "magnetic_order": "none"}, "notes_on_the_results": {"notes": ["By Löwdin's projections, Pd's d orbitals hold 9.31 electrons, and dxy + dx²−y² − (dxz + dyz)/2 − dz² is −0.02, with z along the axis of Vzz. These counts move charge from anions to cations, so they compare only between sites with like neighbours, and to about 0.03 electron. A positive imbalance makes Vzz more positive, but uneven p orbitals, which aren't counted, often outweigh it.", "At Y, a coarser mesh of k-points may change the gradient by up to a quarter, or by 0.04 × 10²¹ V/m² where it is small."]}, "run_times": {"this_property": ["Our DFT code, r²SCAN single point with electric field gradients, 2 runs (19 atoms): 8 s (6×6×6 k-mesh) and 17 s (8×8×8 k-mesh) on 16 vCPUs (AMD EPYC).", "Our DFT code, r²SCAN single point (19 atoms, 6×6×6 k-mesh): 14 s on 16 vCPUs (AMD EPYC).", "Together these used 10 vCPU-minutes."]}}